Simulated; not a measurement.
{"formula": "Nb3Cr8Si8", "space_group": "Pnma", "property": "electric field gradients and quadrupole couplings", "method": {"name": "r²SCAN", "program": "dft", "known_error": "In our tests on 74 crystals, none a known magnet or with a U, 83 quadrupole couplings lay typically 10% from the measured ones, but small ones can be far off, and in four salts with nearly degenerate d orbitals Fe's Mössbauer splittings were mostly 1.6 to 3 times too large."}, "notes": ["The gradients are for atoms at rest. Vzz is the tensor's principal value of largest size. A coupling is the size of eQVzz/h, for the isotope's tabulated quadrupole moment Q (Stone, IAEA, INDC(NDS)-0833, 2021). A site's number counts its element's sites in the structure's order.", "The remaining notes are on the crystal's structure and ground state.", "r²SCAN can give a metal moments that are too large, or that the real one lacks, and can choose the wrong order.", "r²SCAN's large moments on Cr made several metals' volumes over 5% too large in our tests."], "caution": "Some of these results are doubtful; see the notes after them.", "structure": {"cell": {"a": 13.182, "b": 4.861, "c": 15.818}, "sites": [["Nb", "4c", 0.0668, 0.25, 0.1956], ["Nb", "4c", 0.2489, 0.25, 0.4716], ["Nb", "4c", 0.3661, 0.25, 0.0426], ["Cr", "4c", 0.1206, 0.25, 0.9941], ["Cr", "4c", 0.1366, 0.25, 0.6571], ["Cr", "4c", 0.3123, 0.25, 0.7477], ["Cr", "4c", 0.456, 0.25, 0.5937], ["Cr", "8d", 0.0596, 0.0029, 0.3769], ["Cr", "8d", 0.1354, 0.0077, 0.826], ["Si", "4c", 0.0507, 0.25, 0.5169], ["Si", "4c", 0.208, 0.25, 0.3071], ["Si", "4c", 0.2742, 0.25, 0.8971], ["Si", "4c", 0.4124, 0.25, 0.1991], ["Si", "4c", 0.4495, 0.25, 0.4394], ["Si", "4c", 0.4976, 0.25, 0.747], ["Si", "8d", 0.2132, 0.0005, 0.116]], "relaxed_in": "r²SCAN", "starting_structure": "a calculated one from the Materials Project"}, "values": {"sites": {"Nb1": {"Vzz_1e21_V_per_m2": 3.22, "asymmetry": 0.98, "isotope": "93Nb", "quadrupole_coupling_size_MHz": 24.9, "highest_NQR_line_MHz": 3.81}, "Nb2": {"Vzz_1e21_V_per_m2": 4.36, "asymmetry": 0.7, "Vzz_axis": "at 74° to its shortest bond (to Si)", "isotope": "93Nb", "quadrupole_coupling_size_MHz": 33.7, "highest_NQR_line_MHz": 5.39}, "Nb3": {"Vzz_1e21_V_per_m2": 2.35, "asymmetry": 0.9, "Vzz_axis": "at 68° to its shortest bond (to Si)", "isotope": "93Nb", "quadrupole_coupling_size_MHz": 18.2, "highest_NQR_line_MHz": 2.83}, "Cr1": {"Vzz_1e21_V_per_m2": -1.39, "asymmetry": 0.29, "isotope": "53Cr", "quadrupole_coupling_size_MHz": 5.05, "highest_NQR_line_MHz": 2.56}, "Cr2": {"Vzz_1e21_V_per_m2": -2.17, "asymmetry": 0.29, "isotope": "53Cr", "quadrupole_coupling_size_MHz": 7.88, "highest_NQR_line_MHz": 3.99}, "Cr3": {"Vzz_1e21_V_per_m2": -1.48, "asymmetry": 0.66, "isotope": "53Cr", "quadrupole_coupling_size_MHz": 5.37, "highest_NQR_line_MHz": 2.88}, "Cr4": {"Vzz_1e21_V_per_m2": -1.36, "asymmetry": 0.71, "isotope": "53Cr", "quadrupole_coupling_size_MHz": 4.92, "highest_NQR_line_MHz": 2.66}, "Cr5": {"Vzz_1e21_V_per_m2": -1.24, "asymmetry": 0.55, "isotope": "53Cr", "quadrupole_coupling_size_MHz": 4.5, "highest_NQR_line_MHz": 2.36}, "Cr6": {"Vzz_1e21_V_per_m2": -1.59, "asymmetry": 0.5, "isotope": "53Cr", "quadrupole_coupling_size_MHz": 5.78, "highest_NQR_line_MHz": 3.01}, "Si1": {"Vzz_1e21_V_per_m2": 2.04, "asymmetry": 0.42}, "Si2": {"Vzz_1e21_V_per_m2": -3.97, "asymmetry": 0.09}, "Si3": {"Vzz_1e21_V_per_m2": 2.47, "asymmetry": 0.91}, "Si4": {"Vzz_1e21_V_per_m2": -3.95, "asymmetry": 0.12}, "Si5": {"Vzz_1e21_V_per_m2": 3.34, "asymmetry": 0.47}, "Si6": {"Vzz_1e21_V_per_m2": 2.62, "asymmetry": 0.43}, "Si7": {"Vzz_1e21_V_per_m2": -2.97, "asymmetry": 1.0}}}, "ground_state": {"method": "r²SCAN", "program": "dft", "energy_above_hull_meV_per_atom": 0, "magnetic_order": "antiferromagnetic"}, "notes_on_the_results": {"notes": ["By Löwdin's projections, Nb1's d orbitals hold 4.57 electrons, and dxy + dx²−y² − (dxz + dyz)/2 − dz² is +0.03, with z along the axis of Vzz; Nb2's d orbitals hold 4.51 electrons, and dxy + dx²−y² − (dxz + dyz)/2 − dz² is +0.11, with z along the axis of Vzz; Nb3's d orbitals hold 4.58 electrons, and dxy + dx²−y² − (dxz + dyz)/2 − dz² is −0.01, with z along the axis of Vzz. These counts move charge from anions to cations, so they compare only between sites with like neighbours, and to about 0.03 electron. A positive imbalance makes Vzz more positive, but uneven p orbitals, which aren't counted, often outweigh it.", "At Cr1, Cr2, Cr3, Cr4, Cr5, Cr6, Si1, Si2, Si3, Si4, Si5, Si6 and Si7, a coarser mesh of k-points may change the gradient by up to a quarter, or by 0.04 × 10²¹ V/m² where it is small.", "The gradients are those of the magnetic state, whose order, uneven filling of the orbitals or slight distortion can give a site a gradient or an asymmetry that the structure's symmetry forbids. Where it makes a site's atoms differ, the largest is given. Vzz runs from −1.24 to −1.04 at Cr5 and from −1.59 to −1.49 at Cr6. An NQR line leaves out the hyperfine field of that order, which would split it.", "Where the asymmetry is near 1, Vzz's sign and axis say little.", "The remaining notes are on the crystal's structure and ground state.", "In its magnetic order, a distortion shifts atoms by up to 0.03 Å, which is averaged out in the structure that is given."]}, "run_times": {"this_property": ["r²SCAN single point with electric field gradients, 2 runs (76 atoms, spin-polarised): 19 min (56 k-points) and 59 min (96 k-points) on 16 vCPUs.", "r²SCAN single point (76 atoms, 96 k-points, spin-polarised): 61 min on 16 vCPUs (Intel Xeon).", "Together these used 37 vCPU-hours."]}}